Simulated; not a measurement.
{"formula": "Rh2IrSe6", "space_group": "C2/m", "property": "Bader charges", "method": {"name": "r²SCAN, with Bader's analysis of the density", "program": "our DFT code", "known_error": "In our tests on over 100 crystals, our DFT code's and VASP's mean charges of an element differed by 0.01 e in the median, and by about 0.3 e at most, in perchlorates, where our DFT code's match a calculation with all the electrons."}, "notes": ["Sites are numbered by element in the order of the structure's list, and are given only where an element's atoms differ by 0.05 e or more.", "A Bader charge is not an oxidation state: in a salt it's usually smaller, and in an alloy it also counts how the atoms share the space.", "Our own script averages the atoms' charges, and gives any maximum of the density on a bond between two like atoms of a non-metal or metalloid to those atoms.", "Electrons between the atoms, as in an electride, count as an atom's unless the density has a maximum there.", "The values leave out spin–orbit coupling."], "structure": {"cell": {"a": 18.651, "b": 3.736, "c": 4.992, "beta": 90.01}, "sites": [["Rh", "4i", 0.3405, 0, 0.4885], ["Ir", "2a", 0, 0, 0], ["Se", "4i", 0.1225, 0, 0.801], ["Se", "4i", 0.2184, 0, 0.2616], ["Se", "4i", 0.4577, 0, 0.7103]], "relaxed_in": "r²SCAN", "starting_structure": "a calculated one from the Open Quantum Materials Database"}, "values": {"mean_charges_e": {"Rh": 0.28, "Ir": 0.23, "Se": -0.13}, "charges_of_unlike_sites_e": {"Se1": -0.2, "Se2": -0.14, "Se3": -0.05}, "mean_basin_volumes_Å3": {"Rh": 15.7, "Ir": 17.6, "Se": 20.8}}, "ground_state": {"method": "r²SCAN", "program": "our DFT code", "energy_above_hull_meV_per_atom": 13, "magnetic_order": "none"}, "run_times": {"this_property": ["Our DFT code, r²SCAN single point with Bader charges (9 atoms, 540 k-points): 16 s on 16 vCPUs (AMD EPYC)."]}}